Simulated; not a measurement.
{"series": "Ions by the loss of NHMe2 from MCl3(NHMe2), in the gas", "what_changes": "the central atom, M", "about": "These values are gathered from the members' own records, and the series may have further members that aren't given here. A pair of members is compared in the methods that have both. The methods disagree on it if two put it in opposite orders, each by more than any stated margin, and it's otherwise too close to tell if one is within that margin. Signs are counted likewise. A percentage is null where the mean size is within the margin. Agreement between methods doesn't show that they're right.", "quantities": [{"quantity": "the threshold at 0 K of dissociative ionisation, in eV", "methods_and_checks": ["A threshold is the least energy that an electron has to bring for the parts at rest, with no barrier or resonance calculated, and a negative one means that the step gives out energy. Single points in PySCF, in a triple-zeta basis with diffuse functions (quadruple zeta for CCSD(T)), on ωB97X-D3(BJ) structures, with a shared spin–orbit shift and, unless the value is vertical, zero-point energy. A member may never have been made. Each ion has the lowest form that any start reached. Other isomers weren't searched for, and may lie lower. The check that follows covers only the members that are marked as within it. On 16 measured thresholds of dissociative ionisation (of halomethanes, three hydrides and three carbonyls), ωB97M-V is off by a mean of 0.25 eV (2.1%), which passes the limit of 3% that was set beforehand, as do its trends."], "members": [{"member": "e⁻ + ScCl3(NHMe2) → ScCl3⁺ + HNMe2 + 2 e⁻", "ωB97M-V": 12.73, "PBE0-D3(BJ)": 12.52, "r²SCAN-D4": 12.43, "B2GP-PLYP-D3(BJ)": 12.85, "CCSD(T)": 13.02}, {"member": "e⁻ + YCl3(NHMe2) → YCl3⁺ + HNMe2 + 2 e⁻", "ωB97M-V": 12.29, "PBE0-D3(BJ)": 12.07, "r²SCAN-D4": 11.99, "B2GP-PLYP-D3(BJ)": 12.39, "CCSD(T)": 12.48}, {"member": "e⁻ + LaCl3(NHMe2) → LaCl3⁺ + HNMe2 + 2 e⁻", "ωB97M-V": 11.56, "PBE0-D3(BJ)": 11.37, "r²SCAN-D4": 11.26, "B2GP-PLYP-D3(BJ)": 11.66, "CCSD(T)": 11.68}, {"member": "e⁻ + BCl3(NHMe2) → BCl3⁺ + HNMe2 + 2 e⁻", "ωB97M-V": 12.78, "PBE0-D3(BJ)": 12.6, "r²SCAN-D4": 12.43, "B2GP-PLYP-D3(BJ)": 12.76, "CCSD(T)": 12.97}, {"member": "e⁻ + AlCl3(NHMe2) → AlCl3⁺ + HNMe2 + 2 e⁻", "ωB97M-V": 13.24, "PBE0-D3(BJ)": 13.06, "r²SCAN-D4": 12.98, "B2GP-PLYP-D3(BJ)": 13.28, "CCSD(T)": 13.43}, {"member": "e⁻ + InCl3(NHMe2) → InCl3⁺ + HNMe2 + 2 e⁻", "ωB97M-V": 12.53, "PBE0-D3(BJ)": 12.3, "r²SCAN-D4": 12.28, "B2GP-PLYP-D3(BJ)": 12.57, "CCSD(T)": 12.67}], "agreement": {"margin": 0.05, "all methods": {"on_each_member's_sign": {"agree": 6, "disagree": 0}, "on_each_pair's_order": {"agree": 14, "disagree": 1}}, "PBE0-D3(BJ) against ωB97M-V": {"on_each_member's_sign": {"agree": 6, "disagree": 0}, "on_each_pair's_order": {"agree": 14, "disagree": 0, "too_close_to_tell": 1}, "mean_difference": -0.202, "mean_absolute_difference_as_percent_of_the_mean_size": 1.6, "mean_absolute_difference_in_changes_between_members_as_percent_of_their_mean_size": 3.9}, "r²SCAN-D4 against ωB97M-V": {"on_each_member's_sign": {"agree": 6, "disagree": 0}, "on_each_pair's_order": {"agree": 14, "disagree": 0, "too_close_to_tell": 1}, "mean_difference": -0.293, "mean_absolute_difference_as_percent_of_the_mean_size": 2.3, "mean_absolute_difference_in_changes_between_members_as_percent_of_their_mean_size": 6.2}, "B2GP-PLYP-D3(BJ) against ωB97M-V": {"on_each_member's_sign": {"agree": 6, "disagree": 0}, "on_each_pair's_order": {"agree": 14, "disagree": 0, "too_close_to_tell": 1}, "mean_difference": 0.0633, "mean_absolute_difference_as_percent_of_the_mean_size": 0.6, "mean_absolute_difference_in_changes_between_members_as_percent_of_their_mean_size": 9.3}, "CCSD(T) against ωB97M-V": {"on_each_member's_sign": {"agree": 6, "disagree": 0}, "on_each_pair's_order": {"agree": 14, "disagree": 0, "too_close_to_tell": 1}, "mean_difference": 0.187, "mean_absolute_difference_as_percent_of_the_mean_size": 1.5, "mean_absolute_difference_in_changes_between_members_as_percent_of_their_mean_size": 9.9}}}, {"quantity": "the threshold at 0 K of dissociative attachment, with the electron on what remains, in eV", "methods_and_checks": ["A threshold is the least energy that an electron has to bring for the parts at rest, with no barrier or resonance calculated, and a negative one means that the step gives out energy. Single points in PySCF, in a triple-zeta basis with diffuse functions (quadruple zeta for CCSD(T)), on ωB97X-D3(BJ) structures, with a shared spin–orbit shift and, unless the value is vertical, zero-point energy. A member may never have been made. Each ion has the lowest form that any start reached. Other isomers weren't searched for, and may lie lower. Thresholds of attachment aren't checked against measurements."], "members": [{"member": "e⁻ + ScCl3(NHMe2) → ScCl3⁻ + HNMe2", "ωB97M-V": -0.12, "PBE0-D3(BJ)": -0.07, "r²SCAN-D4": -0.05, "B2GP-PLYP-D3(BJ)": 0.12, "CCSD(T)": 0.21}, {"member": "e⁻ + YCl3(NHMe2) → YCl3⁻ + HNMe2", "ωB97M-V": 0.23, "PBE0-D3(BJ)": 0.13, "r²SCAN-D4": 0.08, "B2GP-PLYP-D3(BJ)": 0.26, "CCSD(T)": 0.21}, {"member": "e⁻ + LaCl3(NHMe2) → LaCl3⁻ + HNMe2", "ωB97M-V": 0.08, "PBE0-D3(BJ)": -0.03, "r²SCAN-D4": -0.1, "B2GP-PLYP-D3(BJ)": 0.09, "CCSD(T)": -0.02}, {"member": "e⁻ + BCl3(NHMe2) → BCl3⁻ + HNMe2", "ωB97M-V": 0.96, "PBE0-D3(BJ)": 0.78, "r²SCAN-D4": 0.64, "B2GP-PLYP-D3(BJ)": 0.9, "CCSD(T)": 0.93}, {"member": "e⁻ + AlCl3(NHMe2) → AlCl3⁻ + HNMe2", "ωB97M-V": 0.62, "PBE0-D3(BJ)": 0.41, "r²SCAN-D4": 0.38, "B2GP-PLYP-D3(BJ)": 0.58, "CCSD(T)": 0.56}, {"member": "e⁻ + InCl3(NHMe2) → InCl3⁻ + HNMe2", "ωB97M-V": -0.91, "PBE0-D3(BJ)": -0.97, "r²SCAN-D4": -1.03, "B2GP-PLYP-D3(BJ)": -0.85, "CCSD(T)": -0.84}], "agreement": {"margin": 0.05, "all methods": {"on_each_member's_sign": {"agree": 4, "disagree": 2}, "on_each_pair's_order": {"agree": 13, "disagree": 1, "too_close_to_tell": 1}}, "PBE0-D3(BJ) against ωB97M-V": {"on_each_member's_sign": {"agree": 5, "disagree": 0, "too_close_to_tell": 1}, "on_each_pair's_order": {"agree": 14, "disagree": 0, "too_close_to_tell": 1}, "mean_difference": -0.102, "mean_absolute_difference_as_percent_of_the_mean_size": 24.3, "mean_absolute_difference_in_changes_between_members_as_percent_of_their_mean_size": 14.2}, "r²SCAN-D4 against ωB97M-V": {"on_each_member's_sign": {"agree": 4, "disagree": 1, "too_close_to_tell": 1}, "on_each_pair's_order": {"agree": 14, "disagree": 0, "too_close_to_tell": 1}, "mean_difference": -0.157, "mean_absolute_difference_as_percent_of_the_mean_size": 37.0, "mean_absolute_difference_in_changes_between_members_as_percent_of_their_mean_size": 20.0}, "B2GP-PLYP-D3(BJ) against ωB97M-V": {"on_each_member's_sign": {"agree": 5, "disagree": 1}, "on_each_pair's_order": {"agree": 14, "disagree": 0, "too_close_to_tell": 1}, "mean_difference": 0.04, "mean_absolute_difference_as_percent_of_the_mean_size": 15.1, "mean_absolute_difference_in_changes_between_members_as_percent_of_their_mean_size": 15.5}, "CCSD(T) against ωB97M-V": {"on_each_member's_sign": {"agree": 4, "disagree": 1, "too_close_to_tell": 1}, "on_each_pair's_order": {"agree": 13, "disagree": 1, "too_close_to_tell": 1}, "mean_difference": 0.0317, "mean_absolute_difference_as_percent_of_the_mean_size": 20.9, "mean_absolute_difference_in_changes_between_members_as_percent_of_their_mean_size": 21.8}}}]}